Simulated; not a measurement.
{"formula": "HgBi2", "space_group": "P-3m1", "property": "relaxed structure and formation energy", "method": {"name": "r²SCAN+rVV10", "program": "dft", "known_error": "On compounds with a large volume per atom in our tests, it missed measured formation enthalpies by 0.06 eV per atom and volumes by 1.7% on average. Its competing phases and elements may have used one too. Put on one zero, their energies agreed within 0.13 meV per atom in nine of ten, but about one magnetic run in fifty ended in another state."}, "notes": ["A learned potential took the relaxation's first steps, and DFT finished it. No distortion of lower symmetry was looked for, except any that an order of spins or orbitals brings, so the crystal may be unstable against one.", "The values with spin–orbit coupling rest on a further run, with no atom moved. All the others leave it out.", "The hull is built from a list of measured and predicted phases of these elements, in the same method. Most of those were relaxed by a learned potential and then loosely by DFT, which in a few left the potential's cell as it was.", "Without spin–orbit coupling, which lowers free atoms of Tl, Pb, Bi and Po, the cohesive energy is too high.", "The states at the Fermi level are averaged over about 0.1 eV."], "structure": {"cell": {"a": 4.469, "c": 5.561}, "sites": [["Hg", "1a", 0, 0, 0], ["Bi", "2d", "1/3", "2/3", 0.3453]], "relaxed_in": "r²SCAN+rVV10", "before_relaxation": {"source": "a calculated one, made by putting other elements into a structure from the Materials Project or the Crystallography Open Database and relaxing it with the learned potential PET-OMat", "space_group": "P-3m1", "cell": {"a": 4.447, "c": 6.205}, "sites": [["Hg", "1a", 0, 0, 0], ["Bi", "2d", "1/3", "2/3", 0.3615]]}}, "values": {"formation_energy_eV_per_atom": 0.059, "energy_above_hull_meV_per_atom": 59, "cohesive_energy_eV_per_atom": 1.89, "band_gap_eV": 0.0, "states_at_fermi_level_per_eV_per_atom": 0.28, "unenhanced_sommerfeld_coefficient_mJ_per_K2_per_mol_of_atoms": 0.67, "density_g_per_cm3": 10.68, "volume_Å3_per_atom": 32.06, "magnetic_order": "none", "formation_energy_with_spin_orbit_eV_per_atom": 0.061, "band_gap_with_spin_orbit_eV": 0.0, "states_at_fermi_level_with_spin_orbit_per_eV_per_atom": 0.42, "dimensions_of_bonding": 3, "is_polar": false, "nearest_neighbours_Å": {"Bi–Bi": 3.1, "Hg–Bi": 3.22}, "neighbours": {"Hg": "6 Bi at 3.22 Å [octahedron]", "Bi": "3 Bi at 3.10 Å and 3 Hg at 3.22 Å"}, "lowest_mixture_of_other_formulas": [{"formula": "Bi", "share_of_atoms": 0.667}, {"formula": "Hg", "share_of_atoms": 0.333}], "energy_above_that_mixture_meV_per_atom": 59}, "notes_on_the_results": {"notes": ["The formation energy is relative to solid Hg and rhombohedral Bi.", "Another structure of this formula, one from Alexandria in space group C2/c, lies 5 meV per atom above the crystal, which counts as a tie, and its volume is about 3% smaller.", "No lower state came from starting with parallel spins.", "Its electrons could fill whole bands, but these overlap the next by at least 1.22 eV."]}, "run_times": {"relaxation_and_ground_state": ["The learned potential PET-MAD, first guess at the structure, which DFT may not use (3 atoms): 10 s on 4 vCPUs (Intel Xeon).", "r²SCAN+rVV10 single point, 4 runs (3 atoms): from 5 s (448 k-points, light settings) to 7 s (448 k-points, spin-polarised, light settings) on 4 vCPUs (AMD EPYC), summing to 25 s.", "r²SCAN+rVV10 relaxation (3 atoms, 525 k-points, 7 steps): 11 s on 4 vCPUs (AMD EPYC).", "r²SCAN+rVV10 relaxation (3 atoms, 2,304 k-points, 6 steps): 13 s on 16 vCPUs (AMD EPYC).", "r²SCAN+rVV10 single point with band energies (3 atoms, 525 k-points, bands at 231 k-points): 11 s on 4 vCPUs (AMD EPYC).", "r²SCAN+rVV10 single point with density of states (3 atoms, 1,859 k-points): 13 s on 4 vCPUs (AMD EPYC).", "r²SCAN+rVV10+SOC single point with density of states (3 atoms, 1,859 k-points): 16 s on 16 vCPUs (AMD EPYC).", "Together these used 12 vCPU-minutes."]}}